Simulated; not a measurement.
{"formula": "GdFeO3", "space_group": "Pnma", "property": "the elastic constants, and the bulk, shear and Young's moduli", "method": {"name": "small strains, starting from the crystal as relaxed in PBEsol", "program": "our DFT code", "run_in": "PBEsol", "as_run": ["Our DFT code strained the relaxed crystal, in PBEsol."], "in_general": "The cell is strained slightly along each independent direction, its atoms are relaxed, and the elastic constants are read from the stresses, in the ground state's own method and magnetic order. The moduli are Hill's means for a dense polycrystal at 0 K. They say how a perfect crystal gives at first, and nothing of when it yields or breaks. Our DFT code, VASP or ABINIT gives the forces and stresses, and our own scripts fit the constants to them. Outside our DFT code they also relax the atoms, and they correct VASP's stress for its cutoff."}, "notes": ["Our DFT code strained the relaxed crystal, in PBEsol."], "structure": {"cell": {"a": 5.615, "b": 7.566, "c": 5.27}, "sites": [["Gd", "4c", 0.0696, 0.25, 0.481], ["Fe", "4a", 0, 0, 0], ["O", "4c", 0.4662, 0.25, 0.6042], ["O", "8d", 0.1965, 0.5536, 0.6949]], "relaxed_in": "PBEsol", "starting_structure": "a measured one from the Crystallography Open Database"}, "values": {"bulk_modulus_in_GPa": 180, "shear_modulus_in_GPa": 72, "Young's_modulus_in_GPa": 191}, "notes_on_the_results": {"notes": ["Elastic constants in GPa (atoms relaxed under strains of about 1%, x along a and y in the plane of a and b, averaged over magnetic domains): C₁₁ = 271, C₁₂ = 151, C₁₃ = 139, C₂₂ = 252, C₂₃ = 127, C₃₃ = 267, C₄₄ = 80.3, C₅₅ = 59.2, C₆₆ = 106.", "A polycrystal, by Hill's mean: bulk modulus 180 GPa, shear modulus 72.0 GPa, Young's modulus 191 GPa, Poisson's ratio 0.32."]}, "run_times": {"this_calculation": ["Our DFT code, PBEsol relaxation in a fixed cell for the elastic constants, 9 runs (20 atoms, 567 k-points, spin-polarised): from 3.6 min (1 step) to 31 min (7 steps) on 16 vCPUs, summing to 2.1 h."]}}